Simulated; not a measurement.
{"formula": "Tl2Hg3S4", "space_group": "C2/c", "property": "Bader charges", "method": {"name": "r²SCAN+rVV10, with Bader's analysis of the density", "program": "our DFT code", "known_error": "In our tests on over 100 crystals, our DFT code's and VASP's mean charges of an element differed by 0.01 e in the median, and by about 0.3 e at most, in perchlorates, where our DFT code's match a calculation with all the electrons."}, "notes": ["A Bader charge is not an oxidation state: in a salt it's usually smaller, and in an alloy it also counts how the atoms share the space.", "Our own script averages the atoms' charges, and gives any maximum of the density on a bond between two like atoms of a non-metal or metalloid to those atoms.", "The values leave out spin–orbit coupling.", "The remaining notes are on the crystal's structure and ground state.", "The gap in r²SCAN+rVV10 is typically 20 to 30% too narrow, by our tests."], "structure": {"cell": {"a": 11.538, "b": 6.734, "c": 12.999, "beta": 114.91}, "sites": [["Tl", "8f", 0.1744, 0.0786, 0.0499], ["Hg", "4e", 0, 0.125, 0.25], ["Hg", "8f", 0.059, 0.3869, 0.6527], ["S", "8f", 0.0888, 0.3516, 0.4265], ["S", "8f", 0.1804, 0.1117, 0.7556]], "relaxed_in": "r²SCAN+rVV10", "starting_structure": "a measured one from the Crystallography Open Database"}, "values": {"mean_charges_e": {"Tl": 0.59, "Hg": 0.52, "S": -0.68}, "mean_basin_volumes_Å3": {"Tl": 28.2, "Hg": 23.3, "S": 25.7}}, "ground_state": {"method": "r²SCAN+rVV10", "program": "our DFT code", "energy_above_hull_meV_per_atom": 0, "magnetic_order": "none"}, "run_times": {"this_property": ["Our DFT code, r²SCAN+rVV10 single point with Bader charges (18 atoms, 96 k-points): 21 s on 16 vCPUs (AMD EPYC)."]}}